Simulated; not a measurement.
{"formula": "BaVOF4", "space_group": "Pca2_1", "property": "electric field gradients and quadrupole couplings", "method": {"name": "r²SCAN+U (U = 1 eV on V)", "program": "dft", "known_error": "In our tests on 74 crystals, none a known magnet or with a U, 83 quadrupole couplings lay typically 10% from the measured ones, but small ones can be far off, and in four salts with nearly degenerate d orbitals Fe's Mössbauer splittings were mostly 1.6 to 3 times too large."}, "notes": ["The gradients are for atoms at rest. Vzz is the tensor's principal value of largest size. A coupling is the size of eQVzz/h, for the isotope's tabulated quadrupole moment Q (Stone, IAEA, INDC(NDS)-0833, 2021). A site's number counts its element's sites in the structure's order.", "The gradients are those of the magnetic state, whose order, uneven filling of the orbitals or slight distortion can give a site a gradient or an asymmetry that the structure's symmetry forbids. Where it makes a site's atoms differ, the largest is given. An NQR line leaves out the hyperfine field of that order, which would split it.", "The remaining notes are on the crystal's structure and ground state.", "In our tests on five chlorides and bromides, the gap in r²SCAN with a U was up to 1.5 eV too narrow. We have tested no fluoride, whose gap may be several eV too narrow.", "r²SCAN+U can choose the wrong magnetic order, or give one to a crystal that really has none.", "A U can give moments to a compound with one d electron that really has none, as it does the metal SrVO₃, and VO₂, whose ions really pair."], "caution": "Some of these results are doubtful; see the notes after them.", "structure": {"cell": {"a": 13.657, "b": 5.195, "c": 5.451}, "sites": [["Ba", "4a", 0.0951, 0.2382, 0], ["V", "4a", 0.1747, 0.7993, 0.4964], ["O", "4a", 0.2466, 0.9277, 0.2707], ["F", "4a", 0.0801, 0.6618, 0.2727], ["F", "4a", 0.0824, 0.684, 0.7476], ["F", "4a", 0.0865, 0.0901, 0.5058], ["F", "4a", 0.2326, 0.4775, 0.5287]], "relaxed_in": "r²SCAN+U (U = 1 eV on V)", "starting_structure": "a guess, made by putting other elements into another crystal's structure, and relaxing or resizing it with learned potentials"}, "values": {"sites": {"Ba": {"Vzz_1e21_V_per_m2": 2.81, "asymmetry": 0.43, "isotope": "137Ba", "quadrupole_coupling_size_MHz": 16.0, "highest_NQR_line_MHz": 8.26}, "V": {"Vzz_1e21_V_per_m2": 3.89, "asymmetry": 0.22, "Vzz_axis": "at 12° to its shortest bond (to O)", "isotope": "51V", "quadrupole_coupling_size_MHz": 4.89, "highest_NQR_line_MHz": 1.04}, "O": {"Vzz_1e21_V_per_m2": -2.04, "asymmetry": 0.94, "isotope": "17O", "quadrupole_coupling_size_MHz": 1.26, "highest_NQR_line_MHz": 0.337}, "F1": {"Vzz_1e21_V_per_m2": 6.98, "asymmetry": 0.16}, "F2": {"Vzz_1e21_V_per_m2": 4.52, "asymmetry": 0.08}, "F3": {"Vzz_1e21_V_per_m2": 6.33, "asymmetry": 0.4}, "F4": {"Vzz_1e21_V_per_m2": 8.37, "asymmetry": 0.5}}}, "ground_state": {"method": "r²SCAN+U", "program": "dft", "energy_above_hull_meV_per_atom": 0, "magnetic_order": "ferromagnetic", "kind_of_order_is_decided_in_this_method": false}, "notes_on_the_results": {"notes": ["By Löwdin's projections, V's d orbitals hold 3.05 electrons, and dxy + dx²−y² − (dxz + dyz)/2 − dz² is +0.48, with z along the axis of Vzz. These counts move charge from anions to cations, so they compare only between sites with like neighbours, and to about 0.03 electron. A positive imbalance makes Vzz more positive, but uneven p orbitals, which aren't counted, often outweigh it.", "Where the asymmetry is near 1, Vzz's sign and axis say little.", "The remaining notes are on the crystal's structure and ground state.", "The magnetic order is undecided, since the lowest states are too close to rank with confidence.", "The electrons with a U may settle in several states, and this is the lowest that a search found in this cell."]}, "run_times": {"this_property": ["r²SCAN+U single point with electric field gradients (28 atoms, 100 k-points, spin-polarised): 77 s on 16 vCPUs (AMD EPYC).", "r²SCAN+U single point (28 atoms, 100 k-points, spin-polarised): 73 s on 16 vCPUs (AMD EPYC).", "Together these used 40 vCPU-minutes."]}}